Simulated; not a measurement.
{"formula": "Nb2O5", "space_group": "C2/c", "property": "point defect", "of": {"defect": "Hf on Nb's site"}, "method": {"name": "r²SCAN supercell at one k-point, searched from several starting structures in PBEsol, relaxed in VASP, given its energies by single points in our DFT code, corrected for its size, and set against HSE06's band edges, with VASP's changes of energy in a larger supercell of 168 atoms", "program": "VASP 6.6.1 for the supercells' structures, with our DFT code for their energies, our DFT code for the band edges and the permittivity, and pydefect 0.10.1 for the correction", "known_error": "Twenty-four acceptors' levels were 0.26 eV from measured ones on average, and mostly too deep; formation energies were 0.5 eV off for Schottky and Frenkel pairs, nearly all in halides, and a like calculation of neutral oxygen vacancies was 0.8 eV off; those tests had no larger supercell, with which 21 acceptors' error fell from 0.22 to 0.16 eV. All those tests but the oxygen vacancies' had VASP's energies for the supercells, and not our DFT code's. The cells weren't relaxed again in our DFT code, which would usually change the energies only slightly."}, "notes": ["Charges from +1 to −1 were calculated, in a supercell of 70 atoms whose images lie 9.7 Å apart. There, at one mean-value k-point, away from Γ, VASP relaxed 26 defect structures with PBEsol, and then, with r²SCAN, the best at each charge that the defect held. A relaxation stops, often at its first step in the second functional, once it is predicted to gain under 4 meV more in the first or 8 meV in the second, and that gain is counted. One that runs out of steps may have up to 50 meV left. The size correction (after Kumagai and Oba) uses a static permittivity of 17 to 58 by axis.", "Where Hf has a partly filled d or f shell, its levels are less sure, since r²SCAN misplaces such a shell.", "This Hf has no valence electron left to give once the defect's charge is −1, so at +1 the further holes are on the host's atoms, some of which may have formed a new bond. Only the nearest neighbours are listed, so longer bonds may be left out. In such a compound of Nb, HSE06's gap may be too wide as well as too narrow, and the levels' depths err with it. The edges' error also passes into the formation energies of charged states, and of those with a shallow or localised carrier.", "The remaining notes are on the crystal's structure and ground state.", "In a wide-gap oxide of Ti, V, Nb, Ta, Mo or W, the gap in r²SCAN is typically 0 to 15% below the measured edge of absorption, by our tests."], "caution": "Some of these results are doubtful; see the notes after them.", "structure": {"cell": {"a": 12.795, "b": 4.893, "c": 5.579, "beta": 104.56}, "sites": [["Nb", "8f", 0.1403, 0.2423, 0.251], ["O", "4e", 0, 0.1058, 0.25], ["O", "8f", 0.1099, 0.4453, 0.9733], ["O", "8f", 0.2055, 0.07, 0.6281]], "relaxed_in": "r²SCAN", "starting_structure": "a measured one from the Crystallography Open Database"}, "values": {"host_band_gap_eV": 4.07, "stable_charges": [-1], "further_charges_may_be_stable": true, "transition_levels": [], "formation_energy_with_fermi_level_at_valence_band_top_eV": {"-1": 3.03}, "formation_energy_with_fermi_level_in_mid_gap_eV": 1.0, "growth_for_these_energies": {"favours_the_defect": "most", "chemical_potentials_from_elements_at_0_K_eV": {"Hf": -9.21, "Nb": -7.36}, "in_equilibrium_with": ["O₂ gas at 1000 K and 1 bar", "solid HfO₂ from the Materials Project"]}}, "ground_state": {"method": "r²SCAN", "program": "our DFT code", "energy_above_hull_meV_per_atom": 0, "magnetic_order": "none"}, "notes_on_the_results": {"notes": ["Aligned by the mean electrostatic potential, HSE06's valence-band top lies 0.70 eV below r²SCAN's, and its conduction-band bottom 0.35 eV above r²SCAN's, whose gap is 3.02 eV with the supercell's settings. Unless it is said below, a deep level stays put while those edges move, so its depth changes by that edge's shift.", "The formation energies and levels are from single points in our DFT code with r²SCAN, at the same k-point, on the structures that VASP relaxed: the perfect cell's and the defect's at charges of +1 and −1, and also as the trapped hole distorts it. The elements' energies are our DFT code's too, as the chemical potentials are. The structures, the spins, the orbitals that decide which states count, the changes in the larger supercell and the relaxation that follows a capture are VASP's. So are r²SCAN's own gap and band edges above.", "With r²SCAN, VASP also relaxed the states that are stable or nearly so in a larger supercell, of 168 atoms whose images lie 12.8 Å apart, and corrected them likewise. That changed their energies by +0.06 eV at +1, 0.00 eV at 0 with the hole trapped and +0.01 eV at −1. The results include those changes, while the structures, the relaxation that follows a capture and any other state's energy are the first cell's. Counting from the valence-band top, the first cell alone gave (+1/−1) at 0.87 eV. Not all of that is settled.", "At a charge of −1, it has 6 O at 1.95 to 2.20 Å, where Nb had 6 O at 1.80 to 2.22 Å. At a charge of +1, it has 6 O at 1.94 to 2.22 Å, where Nb had 6 O at 1.80 to 2.22 Å, and one O atom has moved 0.7 Å off its site.", "The following capture's numbers are only for information, and aren't settled, since the energy of one of its two charges isn't. At a charge of 0 the defect can capture an electron from the conduction-band bottom, which frees 3.26 eV. The atoms then move, by 2.6 amu^½ Å in mass-weighted distance, and give 1.11 eV to phonons, so the emission peaks at 2.16 eV. Of that relaxation, 0.29 eV is the correction for the cell's size, mostly for the ions' polarisation beyond it. The motion and its forces are only those within the cell. By the forces that set off that motion, the phonons' mean energy is 53 meV, and so the Huang–Rhys factor is 21. That makes the band 0.57 eV wide at half its height in the cold, and 0.65 eV at 300 K. The two states' parabolas cross 1.0 eV up, which is the classical barrier to capture without light. Any error in HSE06's gap passes into these energies. This capture is at the level (0/−1), 0.80 eV above the valence-band top and 3.26 eV below the conduction-band bottom. That isn't among the levels above, since the state at a charge of 0 misses being stable by 0.04 eV where it comes nearest. In that state the hole traps itself. 67% of its orbital is on one O, with 11% on another O nearby. The first O's bond to Nb, of 1.91 Å, lengthens by 0.17 Å, and its bond to Hf, of 1.95 Å, lengthens by 0.09 Å.", "At a charge of +1, but for the move of the valence-band top to HSE06's, holes are bound hardly more deeply than in the perfect crystal, if at all, and may lie on the host. So that charge isn't counted. Whether a charge more positive than −1 is stable isn't known, since that turns on an energy that this method can't give.", "These numbers aren't settled, and are only for information. With the Fermi level at the valence-band top, the formation energy came out at 1.34 eV at a charge of +1 and 2.23 eV at 0. Counted from the valence-band top, the runs put the level (+1/−1) at 0.85 eV.", "O₂ is taken as no richer than at 1000 K and 1 bar, and all else is at 0 K. With the Fermi level less than 1.04 eV below the conduction-band bottom its energy is below zero, so it would form until it had pushed the Fermi level back."]}, "run_times": {"this_property": ["Our DFT code, r²SCAN single point, 5 runs: from 4 s (14 atoms, 60 k-points) to 20 s (70 atoms, 1 k-point, charged cell) on 4 vCPUs, summing to 65 s.", "Our DFT code, HSE06 single point with band energies (14 atoms, 36 k-points, bands at 7 k-points): 54 s on 16 vCPUs (AMD EPYC).", "Our DFT code, r²SCAN single point with band energies, 2 runs (14 atoms, 120 k-points): 5 s (bands at 4 k-points) and 21 s (bands at 15 k-points) on 4 vCPUs.", "Our DFT code, r²SCAN DFPT Γ-point phonons, permittivity and Born charges with their ground state (14 atoms, 60 k-points, 60-point k-mesh for the density and further k-points of its own for the field's response): 16 s on 16 vCPUs (AMD EPYC).", "pydefect, finite-size charge corrections, 37 runs: 2 to 4 s each on 4 vCPUs, summing to 93 s.", "Its runs, timed or not, include those on the perfect crystal, and any on an element, but not those behind its hull of competing phases."]}}